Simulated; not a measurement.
{"material": "amorphous Si₈₄C₉O₇ at 2.411 g/cm³", "family": "covalent amorphous films", "design": {"base": "Si", "second": "O", "second_percent": 7, "third": "C", "third_percent": 9, "fourth": null, "fourth_percent": 0, "packing": 101}, "nominal_atomic_percent": {"C": 9.0, "O": 7.0, "Si": 84.0}, "method": "One cell of this glass, which learned potentials quenched from the melt and DFT then relaxed. One cell's values scatter about the glass's. Springs hindered gas molecules from forming while it was hot, and O from bonding to C or H. The density is an input. So fast a quench leaves far more dangling bonds than a real film has, and the composition may really crystallise or unmix. VASP then calculated the cells in r²SCAN+rVV10 at one k-point, without spin. A cell counts as relaxed if no force is over 0.15 eV/Å. A learned potential proposes how the ions follow a strain or a field, and directions in which it slides are pinned. That can leave one cell's modulus a fifth too high. The moduli are Voigt's averages, an upper bound. Neighbours are counted within 0.4 Å of the sum of their covalent radii but not across four-membered rings, and their means are over the atoms other than hydrogen. The mean bond length averages each kind of bond's median, and leaves out bonds to hydrogen. The formation energy is from the elements' crystals and molecules, whose runs had their own cutoff and k-meshes, with no correction. The electrons' responses are plain r²SCAN's. The spectrum is of independent electrons on a finer mesh, with the empty bands raised by HSE06's shift. The index is at 633 nm, from ε∞ in a finite field, with that spectrum's dispersion. A defect's absorption can pull a cell's index below √ε∞.", "check_against_measurements": {"summary": "Against measurements on deposited films, at their measured densities, this method's mean error, and its root-mean-square error in a change, were: Young's modulus 15% high and 31% (9 cases, and 4 with no value); index 31% high and 76% (10 cases, and 7 with no value); dielectric constant κ 4% low and 23% (13 cases, and 1 with no value). Over amorphous materials of all sorts, they were 1% high and 2% for 50 bond lengths, and 1% high and 13% for 53 coordination numbers. The index did no better than predicting no change. No formation energy or thermal conductivity was compared.", "properties": {"Young's modulus": {"bar": "missed, with an error in a change of 31%, against a bar of 22% and 143% for predicting no change", "least_change_taken_as_resolved": "37%"}, "dielectric constant κ": {"bar": "missed, with an error in a change of 23%, against a bar of 15% and 40% for predicting no change", "least_change_taken_as_resolved": "27%"}, "mean bond length": {"bar": "missed, with an error in a change of 2.7% among films, against a bar of 2% and 22% for predicting no change", "least_change_taken_as_resolved": "4%"}, "mean coordination number": {"bar": "missed, with an error in a change of 13% (15% among films), against a bar of 10% and 69% for predicting no change", "least_change_taken_as_resolved": "17%"}}, "failed": {"refractive index": "an error in a change of 76%, against a bar of 3.5% and 18% for predicting no change"}}, "atoms_in_the_cell": {"C": 9, "O": 7, "Si": 84}, "density_g_per_cm3": 2.411, "youngs_modulus_gpa": 114.077, "mean_coordination": 3.82, "mean_bond_length_angstrom": 2.234, "formation_energy_ev_per_atom": -0.0, "pressure_gpa": -1.479, "bulk_modulus_gpa": 72.721, "shear_modulus_gpa": 46.053, "hse06_gap_between_levels_at_gamma_ev": 0.459, "failures": ["It gave no response to a field. Its ε∞ was very uneven or far too large, as a level in the gap can make it, and is left out."], "structure_from_the_learned_potential": {"cubic_cell_side_angstrom": 12.111, "positions_angstrom": {"C": [[5.101, 10.193, 4.397], [5.187, 2.406, 3.181], [8.249, 8.178, 1.04], [1.899, 9.83, 3.657], [4.388, 9.863, 1.589], [5.81, 9.259, 1.622], [10.302, 6.887, 2.946], [3.075, 0.022, 2.622], [7.5, 8.333, 4.129]], "O": [[3.445, 11.537, 7.84], [8.927, 11.958, 11.495], [3.394, 4.594, 7.511], [2.182, 2.669, 6.526], [1.301, 5.129, 6.017], [2.29, 0.297, 5.589], [0.578, 2.146, 4.616]], "Si": [[0.362, 4.155, 8.958], [4.061, 6.072, 10.154], [7.496, 1.712, 7.778], [9.822, 8.146, 12.005], [6.805, 7.9, 5.875], [6.495, 1.065, 2.662], [5.91, 0.625, 0.432], [9.619, 2.077, 6.768], [6.111, 7.212, 10.417], [1.93, 6.375, 2.949], [5.907, 2.848, 11.821], [4.84, 6.567, 5.798], [11.43, 8.64, 6.037], [6.085, 0.943, 6.083], [6.975, 11.775, 9.023], [5.157, 9.572, 6.194], [10.31, 4.058, 7.985], [7.752, 4.286, 4.897], [4.904, 3.557, 1.693], [3.377, 1.777, 3.129], [2.062, 11.445, 6.926], [8.228, 3.136, 11.57], [5.082, 11.484, 7.525], [5.886, 9.558, 10.26], [3.549, 9.66, 10.556], [5.772, 8.72, 3.413], [0.54, 5.361, 4.566], [3.649, 10.463, 3.293], [7.631, 9.962, 1.228], [8.839, 10.409, 8.456], [1.347, 8.559, 2.354], [2.615, 2.982, 1.04], [0.533, 2.003, 9.867], [10.552, 5.273, 1.753], [0.582, 11.443, 0.385], [9.371, 1.227, 0.187], [11.783, 3.284, 3.807], [5.651, 2.96, 4.962], [9.52, 2.774, 4.477], [7.398, 5.295, 2.818], [9.679, 10.269, 6.262], [11.204, 0.067, 3.685], [2.705, 2.025, 10.832], [3.953, 11.634, 0.987], [6.484, 11.51, 4.341], [11.604, 9.693, 11.238], [3.676, 6.515, 0.264], [9.179, 4.642, 10.06], [10.795, 6.702, 4.786], [8.332, 10.039, 4.365], [9.112, 8.275, 9.329], [0.085, 3.363, 1.508], [10.459, 5.924, 11.608], [2.892, 7.934, 9.076], [11.681, 1.522, 12.059], [4.497, 3.558, 10.086], [1.561, 9.444, 5.551], [11.061, 8.427, 2.076], [0.256, 0.197, 8.154], [6.165, 3.647, 8.387], [3.12, 8.781, 0.649], [2.603, 11.736, 11.232], [4.821, 4.421, 6.643], [1.783, 5.228, 0.809], [11.29, 8.445, 8.385], [8.145, 7.033, 7.573], [6.459, 7.735, 0.59], [8.459, 7.336, 2.779], [7.367, 11.319, 11.372], [9.338, 5.522, 6.296], [10.887, 0.162, 6.168], [11.06, 10.67, 9.177], [0.525, 5.722, 10.85], [0.735, 7.909, 10.019], [4.225, 6.84, 3.588], [2.083, 1.842, 5.135], [1.238, 11.449, 2.754], [8.705, 3.854, 1.62], [5.332, 5.83, 1.847], [3.3, 8.16, 6.703], [8.797, 1.646, 2.516], [1.883, 4.146, 7.163], [7.28, 5.606, 9.162], [9.866, 10.453, 2.663]]}}, "structure_relaxed_by_dft": {"cubic_cell_side_angstrom": 12.111, "positions_angstrom": {"C": [[5.135, 10.212, 4.404], [5.159, 2.424, 3.179], [8.294, 8.224, 1.044], [1.938, 9.797, 3.68], [4.395, 9.844, 1.586], [5.816, 9.234, 1.61], [10.314, 6.874, 2.954], [3.095, 0.012, 2.618], [7.524, 8.357, 4.129]], "O": [[3.461, 11.538, 7.838], [8.904, 11.968, 11.49], [3.41, 4.585, 7.496], [2.095, 2.685, 6.511], [1.317, 5.177, 6.038], [2.301, 0.293, 5.612], [0.542, 2.04, 4.581]], "Si": [[0.376, 4.18, 8.978], [4.132, 6.137, 10.128], [7.514, 1.709, 7.737], [9.922, 8.186, 12.091], [6.806, 7.902, 5.866], [6.452, 1.093, 2.633], [5.865, 0.662, 0.405], [9.641, 2.103, 6.765], [6.212, 7.228, 10.377], [1.917, 6.343, 2.95], [5.851, 2.876, 11.798], [4.838, 6.583, 5.765], [11.416, 8.625, 6.035], [6.083, 0.959, 6.045], [7.008, 11.852, 9.014], [5.2, 9.603, 6.213], [10.328, 4.085, 7.967], [7.767, 4.263, 4.867], [4.832, 3.564, 1.692], [3.371, 1.766, 3.137], [2.065, 11.436, 6.943], [8.192, 3.144, 11.537], [5.104, 11.521, 7.531], [5.903, 9.554, 10.295], [3.53, 9.651, 10.573], [5.783, 8.73, 3.406], [0.547, 5.348, 4.59], [3.68, 10.445, 3.309], [7.565, 9.96, 1.143], [8.803, 10.39, 8.473], [1.358, 8.535, 2.371], [2.528, 2.958, 1.047], [0.522, 2.015, 9.87], [10.534, 5.26, 1.715], [0.568, 11.453, 0.398], [9.339, 1.235, 0.179], [11.782, 3.25, 3.84], [5.641, 2.971, 4.953], [9.529, 2.731, 4.46], [7.364, 5.341, 2.79], [9.653, 10.242, 6.302], [11.401, 11.752, 3.99], [2.7, 2.03, 10.838], [3.96, 11.616, 0.982], [6.505, 11.539, 4.304], [11.594, 9.709, 11.241], [3.675, 6.537, 0.23], [9.186, 4.647, 10.041], [10.788, 6.677, 4.795], [8.355, 10.074, 4.366], [9.053, 8.234, 9.351], [0.058, 3.321, 1.545], [10.438, 5.964, 11.583], [2.892, 7.946, 9.059], [11.646, 1.538, 12.042], [4.466, 3.6, 10.046], [1.553, 9.431, 5.567], [11.107, 8.425, 2.092], [0.277, 0.159, 8.223], [6.171, 3.624, 8.356], [3.104, 8.766, 0.651], [2.594, 11.735, 11.238], [4.835, 4.444, 6.62], [1.834, 5.279, 0.796], [11.248, 8.406, 8.383], [8.125, 7.041, 7.552], [6.524, 7.716, 0.559], [8.467, 7.358, 2.781], [7.322, 11.383, 11.336], [9.313, 5.517, 6.289], [10.884, 0.148, 6.31], [11.037, 10.632, 9.172], [0.523, 5.747, 10.858], [0.732, 7.923, 10.014], [4.205, 6.861, 3.574], [2.063, 1.827, 5.134], [1.296, 11.412, 2.76], [8.635, 3.893, 1.577], [5.268, 5.804, 1.85], [3.325, 8.197, 6.688], [8.7, 1.725, 2.476], [1.883, 4.164, 7.178], [7.286, 5.575, 9.126], [9.949, 10.483, 2.691]]}}, "run_times": ["melt and quenches on learned NEPs in LAMMPS, and an anneal on PET-MAD-S 1.6, 6 runs (100 atoms): 2,726 to 3,216 s each on 4 vCPUs (AMD EPYC, Intel Xeon).", "r²SCAN+rVV10 relaxation in VASP, 6 runs (100 atoms): 353 to 1,513 s each on 16 vCPUs (AMD EPYC, Intel Xeon).", "r²SCAN response to a field in VASP, 4 runs (100 atoms): 1,757 to 3,389 s each on 16 vCPUs (AMD EPYC).", "r²SCAN+rVV10 force constants in VASP, 4 runs (100 atoms): 1,008 to 1,444 s each on 16 vCPUs (AMD EPYC, Intel Xeon).", "r²SCAN+rVV10 elastic constants in VASP, 6 runs (100 atoms): 714 to 1,817 s each on 16 vCPUs (AMD EPYC, Intel Xeon).", "HSE06 levels in VASP, 4 runs (100 atoms): 86 to 192 s each on 16 vCPUs (AMD EPYC, Intel Xeon).", "r²SCAN optical spectrum in VASP, 4 runs (100 atoms): 463 to 818 s each on 16 vCPUs (AMD EPYC, Intel Xeon)."]}